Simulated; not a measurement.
{"formula": "Ce6Si4S17", "space_group": "P-1", "property": "an insulator's band gap by Slater's half-occupation idea, a semilocal stand-in for GW", "method": {"name": "the DFT-1/2 method, starting from the crystal as relaxed in r²SCAN", "program": "VASP 6.6.1", "in_general": "Ferreira, Marques and Teles's method (2008) adds to PBEsol the change in an atom's potential on losing half an electron, cut off to give the widest gap. It is self-consistent, without spin–orbit coupling. Against Tran and Blaha's measured gaps (2017), ours average 0.3 eV too wide for 32 semiconductors (at worst 1.0), and too narrow for five wide-gap oxides (0.5), seven wide-gap halides (1.0), and copper(I) oxide and halides (0.9). Quantum ESPRESSO 7.5's atomic code gives that change in the potential, and VASP the levels. Our own scripts trim the change, add it to the PAW data, choose the shells and radii, and find the band edges."}, "structure": {"cell": {"a": 9.004, "b": 10.058, "c": 14.372, "alpha": 82.14, "beta": 86.82, "gamma": 89.3}, "sites": [["Ce", "2i", 0.0209, 0.2692, 0.4591], ["Ce", "2i", 0.0826, 0.5804, 0.1668], ["Ce", "2i", 0.1057, 0.8827, 0.8176], ["Ce", "2i", 0.3311, 0.9124, 0.342], ["Ce", "2i", 0.3686, 0.5671, 0.6759], ["Ce", "2i", 0.4472, 0.2376, 0.0009], ["Si", "2i", 0.231, 0.9384, 0.0985], ["Si", "2i", 0.2488, -0.0021, 0.5842], ["Si", "2i", 0.2513, 0.5589, 0.9241], ["Si", "2i", 0.2741, 0.5586, 0.3938], ["S", "2i", 0.0101, 0.8737, 0.1141], ["S", "2i", 0.0152, 0.9934, 0.6232], ["S", "2i", 0.0424, 0.6474, 0.9524], ["S", "2i", 0.0696, 0.6445, 0.7219], ["S", "2i", 0.1063, 0.7003, 0.3456], ["S", "2i", 0.1861, 0.4819, 0.5314], ["S", "2i", 0.2482, 0.1133, 0.1667], ["S", "2i", 0.2568, 0.3858, 0.8521], ["S", "2i", 0.2945, 0.8072, 0.5408], ["S", "2i", 0.2983, 0.4112, 0.3039], ["S", "2i", 0.3084, 0.1316, 0.4632], ["S", "2i", 0.3212, 0.9814, 0.9572], ["S", "2i", 0.3395, 0.4999, 0.0569], ["S", "2i", 0.3557, 0.0256, 0.7061], ["S", "2i", 0.3666, 0.7839, 0.1657], ["S", "2i", 0.3833, 0.7097, 0.8402], ["S", "2i", 0.4809, 0.6539, 0.3943]], "relaxed_in": "r²SCAN", "starting_structure": "a measured one from the Crystallography Open Database"}, "values": {"band_gap_in_PBEsol-1/2_in_eV": null, "excess_of_the_least_direct_gap_over_the_band_gap_in_PBEsol-1/2_in_eV": null}, "notes_on_the_results": {"notes": ["Band gap in PBEsol-1/2, by VASP, on the structure and in the magnetic order that r²SCAN gave: not settled, since the electrons did not reach self-consistency."]}, "run_times": {"this_calculation": ["VASP, PBEsol-1/2 ground state and band-edge search, with the coarser runs that choose the correction, with its SCF unconverged (54 atoms, 18 k-points, spin-polarised): 14 h on 60 vCPUs (AMD EPYC)."]}}